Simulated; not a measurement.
{"formula": "Sr2Zn3Ga4Sn", "space_group": "P-4m2", "property": "relaxed structure and formation energy", "method": {"name": "r²SCAN", "program": "dft", "known_error": "On alloys and other crystals with few anions or none in our tests, it missed measured formation enthalpies by 0.05 eV per atom and volumes by 1.5% on average. Its competing phases and elements may have used any of our builds. Put on one zero, their energies agreed within 0.13 meV per atom in nine of ten, but about one magnetic run in fifty ended in another state."}, "notes": ["A learned potential took the relaxation's first steps, and DFT finished it. No distortion of lower symmetry was looked for, except any that an order of spins or orbitals brings, so the crystal may be unstable against one.", "The values with spin–orbit coupling rest on a further run, with no atom moved. All the others leave it out.", "The hull is built from a list of measured and predicted phases of these elements, in the same method. Most of those were relaxed by a learned potential and then loosely by DFT, which in a few left the potential's cell as it was.", "The states at the Fermi level are averaged over about 0.1 eV.", "A label such as Zn1 counts that element's sites, in the structure's order.", "Our list of phases has no other structure of this formula, so none was compared.", "r²SCAN puts grey tin, the reference for Sn, about 0.1 eV per atom too far below white tin, the metal (against the real difference in Mehl et al., arXiv:2010.07168). So a metal's formation energy can be about 0.1 eV too high for each Sn atom, as our fit to measured intermetallics also finds, with a wide scatter. That changes its energy above the hull only where elemental Sn is a competing phase."], "values": {"formation_energy_eV_per_atom": -0.399, "energy_above_hull_meV_per_atom": 47, "cohesive_energy_eV_per_atom": 2.66, "band_gap_eV": 0.0, "states_at_fermi_level_per_eV_per_atom": 0.27, "unenhanced_sommerfeld_coefficient_mJ_per_K2_per_mol_of_atoms": 0.65, "density_g_per_cm3": 6.02, "volume_Å3_per_atom": 21.22, "magnetic_order": "none", "formation_energy_with_spin_orbit_eV_per_atom": -0.399, "band_gap_with_spin_orbit_eV": 0.0, "states_at_fermi_level_with_spin_orbit_per_eV_per_atom": 0.27, "dimensions_of_bonding": 3, "is_polar": false, "nearest_neighbours_Å": {"Zn–Ga": 2.51, "Ga–Sn": 2.74, "Sr–Zn": 3.32}, "neighbours": {"Sr": "6 Zn (4 at 3.32 and 2 at 3.65 Å), 8 Ga (4 at 3.32 and 4 at 3.46 Å) and 2 Sn at 3.65 Å", "Zn1": "4 Ga at 2.74 Å, 4 Sn at 3.07 Å and 4 Sr at 3.65 Å [distorted cuboctahedron]", "Zn2": "5 Ga (1 at 2.51 and 4 at 2.61 Å) and 4 Sr at 3.32 Å", "Ga1 and Ga2": "4 Zn at 2.61 Å, 4 Ga at 3.07 Å and 4 Sr at 3.46 Å [distorted cuboctahedron]", "Ga3": "3 Zn (1 at 2.51 and 2 at 2.74 Å), 2 Sn at 2.74 Å and 4 Sr at 3.32 Å", "Sn": "4 Ga at 2.74 Å, 4 Zn at 3.07 Å and 4 Sr at 3.65 Å [distorted cuboctahedron]"}, "lowest_mixture_of_other_formulas": [{"formula": "SrGa4", "space_group": "I4/mmm", "share_of_atoms": 0.5, "formation_energy_eV_per_atom": -0.479, "structure_is_from": "the Materials Project"}, {"formula": "Sr4Zn51", "space_group": "R-3", "share_of_atoms": 0.256, "formation_energy_eV_per_atom": -0.219, "structure_is_from": "the Materials Project"}, {"formula": "SrZnSn", "space_group": "P6_3/mmc", "share_of_atoms": 0.188, "formation_energy_eV_per_atom": -0.62, "structure_is_from": "the Materials Project"}, {"formula": "SrSn2", "space_group": "P6_3mc", "share_of_atoms": 0.056, "formation_energy_eV_per_atom": -0.604, "structure_is_by_analogy": true}], "energy_above_that_mixture_meV_per_atom": 47}, "structure": {"cell": {"a": 4.342, "c": 11.256}, "sites": [["Sr", "2g", 0, 0.5, 0.2608], ["Zn", "1a", 0, 0, 0], ["Zn", "2g", 0, 0.5, 0.6279], ["Ga", "1c", 0.5, 0.5, 0.5], ["Ga", "1d", 0, 0, 0.5], ["Ga", "2g", 0, 0.5, 0.8511], ["Sn", "1b", 0.5, 0.5, 0]], "relaxed_in": "r²SCAN", "before_relaxation": {"source": "a calculated one from the Alexandria database", "space_group": "P-4m2", "cell": {"a": 4.451, "c": 11.15}, "sites": [["Sr", "2g", 0, 0.5, 0.259], ["Zn", "1a", 0, 0, 0], ["Zn", "2g", 0, 0.5, 0.626], ["Ga", "1c", 0.5, 0.5, 0.5], ["Ga", "1d", 0, 0, 0.5], ["Ga", "2g", 0, 0.5, 0.8519], ["Sn", "1b", 0.5, 0.5, 0]]}}, "notes_on_the_results": {"notes": ["The formation energy is relative to fcc Sr (ferromagnetic in r²SCAN, unlike the real metal; the moments lower that metal by about 8 meV per Sr atom), hcp Zn, α-Ga and grey Sn.", "No lower state came from starting with parallel spins."]}, "run_times": {"relaxation_and_ground_state": ["The learned potential PET-MAD, first guess at the structure, which DFT may not use (10 atoms): 17 s on 4 vCPUs (AMD EPYC).", "r²SCAN single point, 5 runs (10 atoms): from 13 s (144 k-points, light settings) to 23 s (384 k-points) on 4 vCPUs (AMD EPYC), summing to 90 s.", "r²SCAN relaxation, 2 runs (10 atoms, 5 steps): 12 s (196 k-points) and 14 s (384 k-points) on 16 vCPUs (AMD EPYC).", "r²SCAN single point with band energies (10 atoms, 200 k-points, bands at 121 k-points): 16 s on 16 vCPUs (AMD EPYC).", "r²SCAN single point with density of states (10 atoms, 147 k-points, 1,176-point k-mesh for the density of states): 17 s on 16 vCPUs (AMD EPYC).", "r²SCAN+SOC single point with density of states (10 atoms, 147 k-points, 1,176-point k-mesh for the density of states): 41 s on 16 vCPUs (AMD EPYC).", "Together these used 34 vCPU-minutes."]}}